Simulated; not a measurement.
{"formula": "Sc4RuIr3", "space_group": "I4/mmm", "property": "plasma frequency and Fermi velocity", "method": {"name": "r²SCAN", "program": "The DFT code and BoltzTraP2 26.3.1", "known_error": "In our tests on 28 metals, its plasma frequencies missed the measured ones by 13% in the median and were mostly too high, most of all in the magnets Fe and FeSn, at 1.7 and 2.6 times the measured."}, "notes": ["BoltzTraP2 interpolated the bands from 957 irreducible k-points. The sums over the Fermi surface are at 300 K, without spin–orbit coupling. The plasma frequency is Drude's, unscreened. All electrons are taken to have one mean free path λ, which isn't calculated. Correlations that make electrons heavier are left out."], "values": {"plasma_frequency_eV": 5.28, "rms_fermi_velocity_1e5_m_per_s": 7.91, "resistivity_times_mean_free_path_1e-16_ohm_m2": 14.6, "lowest_plasma_frequency_eV": 5.18, "highest_plasma_frequency_eV": 5.33, "resistivity_times_mean_free_path_along_best_axis_1e-16_ohm_m2": 14.0, "resistivity_times_mean_free_path_along_worst_axis_1e-16_ohm_m2": 16.0}, "structure": {"cell": {"a": 4.528, "c": 12.836}, "sites": [["Sc", "8g", 0, 0.5, 0.1238], ["Ru", "2a", 0, 0, 0], ["Ir", "2b", 0, 0, 0.5], ["Ir", "4e", 0, 0, 0.2497]], "relaxed_in": "r²SCAN", "starting_structure": "a calculated one from the Alexandria database"}, "ground_state": {"method": "r²SCAN", "program": "dft", "energy_above_hull_meV_per_atom": 1, "magnetic_order": "none"}, "notes_on_the_results": {"notes": ["The plasma frequency is 5.33 eV in the ab plane and 5.18 along c, with a root mean square of 5.28. On their own k-mesh, these sums have 0.28 states per eV and atom at the Fermi level.", "The resistivity times λ is 14.0 × 10⁻¹⁶ Ω m² in the ab plane and 16.0 along c, with a harmonic mean of 14.6."]}, "run_times": {"this_property": ["r²SCAN single point with band energies, 2 runs (8 atoms, 400 k-points): 14 s (bands at 65 k-points) and 19 s (bands at 153 k-points) on 4 vCPUs (AMD EPYC).", "r²SCAN single point with band energies, 5 runs (8 atoms, 400 k-points): from 6 s (bands at 338 k-points) to 20 s (bands at 957 k-points) on 16 vCPUs (AMD EPYC), summing to 62 s.", "BoltzTraP2, band interpolation and Boltzmann transport, 4 runs (8 atoms, 5 bands): from 8 s (338 irreducible k-points) to 11 s (957 irreducible k-points) on 4 vCPUs (AMD EPYC), summing to 38 s.", "Together these used 21 vCPU-minutes."]}}